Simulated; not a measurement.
{"formula": "La3Y2Co2", "space_group": "C2/m", "property": "relaxed structure and formation energy", "method": {"name": "r²SCAN", "program": "dft", "known_error": "On magnetic metals in our tests, it missed measured formation enthalpies by 0.08 eV per atom and volumes by 2% on average. Its competing phases and elements may have used any of our builds. Put on one zero, their energies agreed within 0.13 meV per atom in nine of ten, but about one magnetic run in fifty ended in another state."}, "notes": ["A learned potential took the relaxation's first steps, and DFT finished it. No distortion of lower symmetry was looked for, except any that an order of spins or orbitals brings, so the crystal may be unstable against one.", "The hull is built from a list of measured and predicted phases of these elements, in the same method. Most of those were relaxed by a learned potential and then loosely by DFT, which in a few left the potential's cell as it was.", "In our tests the cohesive energies of 22 transition metals missed by 0.4 eV per atom on average, and a compound carries its elements' errors in proportion.", "The states at the Fermi level are averaged over about 0.1 eV.", "A label such as La1 counts that element's sites, in the structure's order.", "The formation energy is relative to double hcp La, hcp Y (ferromagnetic in r²SCAN, unlike the real metal; the moments lower that metal by about 40 meV per Y atom) and ferromagnetic fcc Co (lower in r²SCAN than its usual form).", "Our list of phases has no other structure of this formula, so none was compared.", "r²SCAN puts the magnetic metals Cr, Fe and Co too low in energy beside many of their compounds, so one that has been made can seem unstable, most of all where that element is among its competing phases. In our tests, the formation energies of CoSb, Co₂P, Zr₂Co, HfCo₂, FeGe, FeSi and Cr₃Si lay about 0.1 to 0.2 eV per atom above measured ones, but those of Pt's alloys with Cr or Fe (CrPt₃, FePt, FePt₃ and Fe₃Pt) lay about as far below."], "caution": "Some of these results are doubtful; see the notes after them.", "values": {"formation_energy_eV_per_atom": 0.015, "energy_above_hull_meV_per_atom": 83, "cohesive_energy_eV_per_atom": 4.2, "band_gap_eV": 0.0, "states_at_fermi_level_per_eV_per_atom": 1.02, "unenhanced_sommerfeld_coefficient_mJ_per_K2_per_mol_of_atoms": 2.41, "density_g_per_cm3": 6.0, "volume_Å3_per_atom": 28.14, "magnetic_order": "antiferromagnetic", "kind_of_order_is_decided_in_this_method": true, "net_moment_μB_per_formula_unit": 0.0, "dimensions_of_bonding": 3, "is_polar": false, "nearest_neighbours_Å": {"Y–Co": 2.84, "La–Co": 2.93}, "neighbours": {"La1": "4 Co at 3.05 Å, 6 Y (2 at 3.64 and 4 at 3.83 Å) and 4 La (2 at 3.64 and 2 at 3.76 Å)", "La2": "3 Co (1 at 2.93 and 2 at 2.95 Å), 6 La at 3.59 to 3.76 Å and 4 Y (2 at 3.77 and 2 at 3.83 Å)", "Y": "2 Co at 2.84 Å (83° apart), 4 Y (2 at 3.61 and 2 at 3.76 Å) and 7 La (1 at 3.64, 2 at 3.77 and 4 at 3.83 Å)", "Co": "2 Y at 2.84 Å and 5 La (1 at 2.93, 2 at 2.95 and 2 at 3.05 Å)"}, "shortest_distances_of_other_pairs_Å": {"Co–Co": 3.76}, "lowest_mixture_of_other_formulas": [{"formula": "La4Co", "space_group": "I4_1/amd", "share_of_atoms": 0.536, "formation_energy_eV_per_atom": -0.05, "structure_is_from": "Alexandria"}, {"formula": "YCo", "space_group": "R-3m", "share_of_atoms": 0.357, "formation_energy_eV_per_atom": -0.116, "structure_is_from": "the Materials Project"}, {"formula": "Y", "share_of_atoms": 0.107}], "energy_above_that_mixture_meV_per_atom": 83}, "structure": {"cell": {"a": 12.532, "b": 3.76, "c": 9.398, "beta": 117.16}, "sites": [["La", "2a", 0, 0, 0], ["La", "4i", 0.1125, 0, 0.4317], ["Y", "4i", 0.3258, 0, 0.1829], ["Co", "4i", 0.3169, 0, 0.7528]], "relaxed_in": "r²SCAN", "before_relaxation": {"source": "a calculated one from the Alexandria database", "space_group": "C2/m", "cell": {"a": 12.243, "b": 3.829, "c": 9.054, "beta": 115.1}, "sites": [["La", "2a", 0, 0, 0], ["La", "4i", 0.1141, 0, 0.4214], ["Y", "4i", 0.3212, 0, 0.1893], ["Co", "4i", 0.3186, 0, 0.7507]]}}, "notes_on_the_results": {"notes": ["Only some starts reach its moments, and DFT often gives such a metal moments that the real one lacks, so this one's may not be real."]}, "run_times": {"relaxation_and_ground_state": ["The learned potential PET-OMat, first guess at the structure, which DFT may not use (7 atoms): 10 s on 4 vCPUs (AMD EPYC).", "r²SCAN single point, 6 runs (7 atoms): from 13 s (240 k-points, light settings) to 26 s (54 k-points, spin-polarised) on 4 vCPUs (AMD EPYC), summing to 1.8 min.", "r²SCAN single point, 21 runs: from 12 s (7 atoms, 480 k-points) to 1.7 min (7 atoms, 480 k-points, spin-polarised) on 16 vCPUs (AMD EPYC), summing to 10 min.", "r²SCAN relaxation, 3 runs (7 atoms): from 13 s (240 k-points, 6 steps) to 2.1 min (216 k-points, spin-polarised, 10 steps) on 16 vCPUs (AMD EPYC), summing to 3.0 min.", "r²SCAN single point with band energies (7 atoms, 480 k-points, bands at 314 k-points, spin-polarised): 90 s on 16 vCPUs (AMD EPYC).", "Together these used 4.1 vCPU-hours."]}}